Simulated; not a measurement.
{"formula": "CaAlB3O7", "space_group": "Cmme", "property": "Seebeck coefficient against doping and temperature", "of": {"carriers": "holes"}, "method": {"name": "Boltzmann equation at a constant relaxation time, on HSE06's bands with spin–orbit coupling, as our own script fitted them to its levels and r²SCAN's", "program": "The DFT code and BoltzTraP2 26.3.1"}, "notes": ["BoltzTraP2 interpolated the bands from 254 k-points that symmetry leaves distinct, and misses further points near the edges by about 2 meV.", "Each mass is that of one parabolic band with as many holes and the same conductivity or Seebeck coefficient.", "The values without an axis are for grains of all orientations side by side.", "While one sign of carrier conducts, the coefficient depends on how the relaxation time changes with energy, and not on its length. The second set of values has scattering in proportion to the density of states, which in doped crystals missed measurements by more, nearly always falling short, and sometimes had the wrong sign.", "Doping only moves the Fermi level in the static crystal's bands, which is crude at 10²¹ per cm³. Phonon drag and polarons are left out, and whether the crystal can be so doped or so heated isn't calculated.", "The remaining notes are on the crystal's structure and ground state.", "The gap in r²SCAN is typically 20 to 30% too narrow, by our tests."], "caution": "Some of these results are doubtful; see the notes after them.", "structure": {"cell": {"a": 7.958, "b": 11.718, "c": 4.368}, "sites": [["Ca", "4e", 0.25, 0.25, 0], ["Al", "4c", 0, 0, 0], ["B", "4b", 0.25, 0, 0.5], ["B", "8m", 0, 0.1367, 0.4578], ["O", "4g", 0, 0.25, 0.329], ["O", "8m", 0, 0.1313, 0.7762], ["O", "16o", 0.1465, 0.073, 0.3]], "relaxed_in": "r²SCAN", "starting_structure": "a measured one from the Crystallography Open Database"}, "values": {"net_doping_per_cm3": [1e+18, 1e+19, 1e+20, 1e+21], "seebeck_coefficient_microvolt_per_K": {"300 K": [753, 554, 356, 158], "600 K": [800, 602, 404, 204], "900 K": [832, 633, 435, 236]}, "seebeck_coefficient_with_scattering_by_density_of_states_microvolt_per_K": {"300 K": [736, 538, 343, 160], "600 K": [787, 588, 390, 188], "900 K": [809, 611, 412, 211]}, "seebeck_coefficient_by_axis_microvolt_per_K": {"a": {"300 K": [755, 556, 358, 160], "600 K": [800, 602, 403, 202], "900 K": [828, 630, 431, 232]}, "b": {"300 K": [759, 561, 363, 169], "600 K": [829, 631, 432, 236], "900 K": [872, 674, 476, 279]}, "c": {"300 K": [742, 544, 345, 144], "600 K": [785, 587, 388, 188], "900 K": [818, 620, 421, 223]}}, "conductivity_over_relaxation_time_1e18_per_ohm_m_s": {"300 K": [0.012, 0.12, 1.2, 11], "600 K": [0.01, 0.1, 0.99, 9.5], "900 K": [0.0081, 0.081, 0.81, 7.7]}, "conductivity_over_relaxation_time_by_axis_1e18_per_ohm_m_s": {"a": {"300 K": [0.026, 0.26, 2.6, 25], "600 K": [0.022, 0.22, 2.2, 22], "900 K": [0.018, 0.18, 1.8, 17]}, "b": {"300 K": [0.0029, 0.029, 0.29, 2.8], "600 K": [0.0028, 0.028, 0.28, 2.8], "900 K": [0.0027, 0.027, 0.27, 2.7]}, "c": {"300 K": [0.006, 0.06, 0.6, 5.6], "600 K": [0.0046, 0.046, 0.46, 4.3], "900 K": [0.0035, 0.035, 0.35, 3.3]}}, "fermi_level_below_the_valence_band_top_eV": {"300 K": [-0.17, -0.11, -0.05, 0.03], "600 K": [-0.38, -0.26, -0.14, -0.01], "900 K": [-0.61, -0.43, -0.25, -0.06]}, "conductivity_mass_in_electron_masses": {"300 K": [2.4, 2.4, 2.4, 2.5], "600 K": [2.8, 2.8, 2.8, 3.0], "900 K": [3.5, 3.5, 3.5, 3.7]}, "seebeck_mass_in_electron_masses": {"300 K": [7.5, 7.5, 7.4, 6.6], "600 K": [5.4, 5.4, 5.3, 4.9], "900 K": [4.6, 4.6, 4.5, 4.3]}, "highest_power_factor_over_relaxation_time_1e10_W_per_m_K2_s": {"300 K": 28, "600 K": 39, "900 K": 43}, "doping_at_that_power_factor_per_cm3": {"300 K": 8e+20, "600 K": 1e+21, "900 K": 1e+21}, "seebeck_coefficient_at_that_power_factor_microvolt_per_K": {"300 K": 178, "600 K": 204, "900 K": 236}, "gap_of_these_bands_eV": 7.25}, "ground_state": {"method": "r²SCAN", "program": "dft", "energy_above_hull_meV_per_atom": 0, "magnetic_order": "none"}, "notes_on_the_results": {"notes": ["The bands are r²SCAN's, corrected by a fit to HSE06's own levels at 42 k-points. Near the edges the fit misses a point that is left out of it by about 3 meV, on average.", "The bands have a gap of 7.25 eV, against a gap of 5.93 eV in r²SCAN with spin–orbit coupling.", "Within 0.3 eV of their top, the valence bands have maxima at Γ (one valley), at a point near k = (0, 0.5, 0.5) (2 valleys, 0.01 eV lower), at the zone-boundary point k = (0, 1, 0.5) (one valley, 0.15 eV lower), at the zone-boundary point k = (0, 1, 0) (one valley, 0.18 eV lower) and further off at other points. Here k is in the reciprocal axes of the conventional cell. Valleys with a barrier of under 15 meV between them count as one.", "The highest power factor is sought among the dopings of 10¹⁷ to 10²¹ per cm³ that give the coefficient the carriers' own sign, and leave the Fermi level within 0.5 eV of the gap. At 600 and 900 K it is still rising at one of those limits."], "on_the_method": {"known_error": "In our only tests with gaps over 1 eV in r²SCAN, on three oxides and TiCoSb, whose gaps reach 2.2 eV, it fell short of all 14 measured coefficients, typically by a third."}}, "run_times": {"this_property": ["r²SCAN+SOC single point with band energies, 7 runs (24 atoms, 54 k-points): from 13 s (bands at 12 k-points) to 2.8 min (bands at 94 k-points) on 16 vCPUs (AMD EPYC), summing to 4.8 min.", "Gaussian-process model of a hybrid's correction to the bands, 3 runs: 2 s each on 4 vCPUs (Intel Xeon), summing to 6 s.", "HSE06+SOC single point with band energies, 3 runs (24 atoms, 36 k-points, light settings): from 2.4 min (bands at 9 k-points) to 2.5 min (bands at 12 k-points) on 16 vCPUs (AMD EPYC), summing to 7.4 min.", "BoltzTraP2, band interpolation and Boltzmann transport (24 atoms, 13 bands, 254 irreducible k-points): 5 s on 4 vCPUs (Intel Xeon).", "BoltzTraP2, band interpolation and search for valleys (24 atoms, 13 bands, 254 irreducible k-points): 2 s on 4 vCPUs (Intel Xeon).", "Together these used 3.2 vCPU-hours."]}}